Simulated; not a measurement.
{"formula": "CsCoO2", "space_group": "Cmce", "property": "lattice thermal conductivity", "of": {"temperature_K": 300}, "method": {"name": "harmonic phonons by finite displacements in r²SCAN+U", "program": "Our DFT code for the forces and phonopy 4.13 for the interpolation, with our own scripts for the force constants and sums", "known_error": "In our tests of r²SCAN, 11 of 136 crystals with a measured structure had an imaginary mode, and in 7 crystals whose lowest mode was at 20i to 73i cm⁻¹, VASP's lay within 9 cm⁻¹ of it."}, "notes": ["Its magnetic state has less symmetry than its space group, as has any distortion that comes with it, which can split modes, and where it makes two kinds of one named point, the softer is listed.", "Wavevectors q are in the reciprocal axes of the conventional cell. After ≡ comes the shortest equivalent one.", "The remaining notes are on the crystal's structure and ground state.", "In our tests on oxides, the gap in r²SCAN with a U missed measured ones by 0.5 eV on average, and was about as often too wide as too narrow.", "r²SCAN+U can choose the wrong magnetic order, or give one to a crystal that really has none."], "structure": {"cell": {"a": 6.128, "b": 12.189, "c": 8.286}, "sites": [["Cs", "8f", 0, 0.1635, 0.073], ["Co", "8f", 0, 0.0485, 0.6481], ["O", "8e", 0.25, 0.4156, 0.25], ["O", "8f", 0, 0.099, 0.4306]], "relaxed_in": "r²SCAN+U (U = 2.3 eV on Co)", "starting_structure": "a calculated one from the Materials Project"}, "values": {"conductivity_W_per_m_K": null}, "ground_state": {"method": "r²SCAN+U", "program": "our DFT code", "energy_above_hull_meV_per_atom": 0, "magnetic_order": "antiferromagnetic"}, "notes_on_the_results": {"notes": ["No conductivity was calculated, since the Boltzmann equation needs every phonon to be real.", "There are imaginary modes at 6 of the 8 wavevectors that were calculated. The lowest calculated mode is 52i cm⁻¹ at q = (1, 0, 1/2) ≡ (0, 1, 1/2). It has 80% of its kinetic energy on O and 18% on Cs, and moves the atoms mostly along a. O moves furthest. So the crystal would distort at 0 K, unless zero-point motion prevents it. Heat can make such a structure stable, which harmonic phonons can't show."]}, "run_times": {"this_property": ["Our DFT code, r²SCAN+U single point, 111 runs (spin-polarised): from 27 s (16 atoms, 96 k-points) to 2.2 min (32 atoms, 48 k-points) on 16 vCPUs (AMD EPYC), summing to 2.6 h.", "Our DFT code, PBEsol+U single point, 4 runs (16 atoms, spin-polarised): from 8 s (20 k-points, light settings) to 24 s (32 k-points) on 4 vCPUs (AMD EPYC), summing to 62 s.", "Our DFT code, PBEsol+U search for the lowest filling of the orbitals, 2 runs (16 atoms, 12 k-points, spin-polarised, light settings): 15 to 28 s each on 4 vCPUs (AMD EPYC).", "Our DFT code, PBEsol+U relaxation, 2 runs (16 atoms, spin-polarised): 24 s (32 k-points, 7 steps) and 29 s (144 k-points, 2 steps) on 16 vCPUs (AMD EPYC).", "Our DFT code, PBEsol+U single point with band energies, 3 runs (16 atoms, 144 k-points, spin-polarised): from 22 s (bands at 42 k-points) to 33 s (bands at 158 k-points) on 16 vCPUs (AMD EPYC), summing to 88 s.", "Our DFT code, PBEsol+U DFPT permittivity and Born charges with their ground state (16 atoms, 90 k-points, further k-points of its own for the field's response, spin-polarised): 5.0 min on 16 vCPUs (AMD EPYC).", "phonopy, phonon spectrum and thermal properties from given force constants (16 atoms): 5 s on 4 vCPUs (AMD EPYC).", "phonopy, phonon density of states from given force constants (16 atoms): 2 s on 4 vCPUs (AMD EPYC).", "Together these used 43 vCPU-hours."]}}